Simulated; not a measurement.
{"formula": "Y2Ru2O7", "space_group": "Fd-3m", "property": "a calculation that gave no result", "of": {"calculation": "a search for hops corrected by DFT", "settings": {"ion": "Y", "by": "vacancy", "directions": 1}}, "method": {"name": "a search for hops corrected by DFT, for the crystal as relaxed in r²SCAN", "program": "UPET 0.3.1, and the DFT code"}, "notes": ["The remaining notes are on the crystal's structure and ground state.", "r²SCAN can choose the wrong magnetic order, or give one to a crystal that really has none."], "caution": "The crystal's structure or ground state is in some doubt; see the notes after the results.", "structure": {"origin_choice": 2, "cell": {"a": 10.148}, "sites": [["Y", "16c", 0, 0, 0], ["Ru", "16d", 0.5, 0.5, 0.5], ["O", "8a", 0.125, 0.125, 0.125], ["O", "48f", 0.4138, 0.125, 0.125]], "relaxed_in": "r²SCAN", "starting_structure": "a calculated one from the Materials Project"}, "ground_state": {"method": "r²SCAN", "program": "dft", "energy_above_hull_meV_per_atom": 0, "magnetic_order": "antiferromagnetic", "kind_of_order_is_decided_in_this_method": false}, "notes_on_the_results": {"notes": ["No barrier is given for Y by vacancies, since DFT didn't settle the saddle in 10 steps from the learned potential's structure. The search ran in the learned potential PET-OMat, in a supercell of 88 atoms that repeats every 10.1 Å, with the crystal's lattice held. The vacancy is made by removing Y³⁺, against a uniform background charge. The crystal's gap is too narrow to tell whether the vacancy keeps that charge, or passes some of it to the bands. Energies are counted from the vacancy's lowest form, and the potential's values, with the same correction for the cell's size, are in brackets. Those values and all of the potential's other figures below come from structures that the potential relaxed and DFT didn't. The hop calculated in r²SCAN is one of 3.59 Å along ⟨110⟩, with its saddle at 3.00 eV (2.42). DFT's steps broke off before they had settled the saddle at 3.00 eV, so that energy is only the last step's, and is no result. The potential's own energies, on structures that it relaxed and DFT didn't, give 2.42 eV. Taken as they stand, DFT's give a path in all three directions at 3.00 eV, which includes −0.06 eV for the cell's size, from structures that the potential relaxed and DFT didn't. That figure comes from a run that broke down, so it is no result. In the supercell the potential has 2.48 eV for the saddle that limits its own easiest path, and on the same structures, with no atom moved, a second potential, MACE-MPA-0, has 2.53 eV.", "The remaining notes are on the crystal's structure and ground state.", "The magnetic order is undecided, since the states that were compared may fill their orbitals differently.", "In its magnetic order, a distortion shifts atoms by up to 0.01 Å, which is averaged out in the structure that is given.", "Without a U, the gap in r²SCAN of a compound with moments on an open d shell can be several times too narrow.", "The ground state leaves out spin–orbit coupling, which is strong on Ru, and can change or remove the moments, and with them the order and any gap."]}, "run_times": {"this_calculation": ["The learned potential PET-OMat, relaxations and nudged elastic bands for a vacancy's hops, then single points of the smaller cell in MACE-MPA-0 (87 atoms, at least 1 path, minima and saddles relaxed again with 175 atoms): 3.5 min on 16 vCPUs (AMD EPYC).", "The learned potential PET-OMat, finite-difference Hessian to precondition DFT's steps, 2 runs (87 atoms): 50 to 57 s each on 4 vCPUs (Intel Xeon).", "r²SCAN single point, 16 runs (87 atoms, 4 k-points, spin-polarised, charged cell): 29 to 56 s each on 16 vCPUs (AMD EPYC), summing to 11 min.", "Together these used 3.9 vCPU-hours."]}}